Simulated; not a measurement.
{"formula": "Cs2TeBr4Cl2", "space_group": "I4/mmm", "property": "spin–orbit splittings at the band edges", "method": {"name": "r²SCAN with spin–orbit coupling", "program": "dft", "known_error": "In our tests on 11 semiconductors with no atom heavier than tellurium, r²SCAN's split-off energies were typically 5% under the measured ones (in Carrier and Wei, arXiv:cond-mat/0403409), while its gaps are usually too narrow, and its spin splittings have had only one test against measurement (Sakano et al., arXiv:1205.3005)."}, "notes": ["The bands, and so the gap, were made self-consistent with spin–orbit coupling, with no atom moved.", "The crystal has an inversion, which with time reversal keeps every level twofold, so no band's spins are split.", "Coordinates of k are in the reciprocal axes of the conventional cell.", "The remaining notes are on the crystal's structure and ground state.", "The gap of a halide in r²SCAN+rVV10 is typically 25 to 35% too narrow, by our tests."], "values": {"r²SCAN_gap_without_the_coupling_eV": 2.2, "r²SCAN_gap_with_the_coupling_eV": 2.12, "valence_top_at": "zone-boundary point k = (0.5, 0.5, 0.5)", "conduction_bottom_at": "zone-boundary point k = (0.5, 0, 0.5)", "valence_spin_splitting_meV": 0, "valence_spin_splitting_coefficient_α_eV_Å": 0, "conduction_spin_splitting_meV": 0, "conduction_spin_splitting_coefficient_α_eV_Å": 0}, "structure": {"cell": {"a": 7.583, "c": 10.707}, "sites": [["Cs", "4d", 0, 0.5, 0.25], ["Te", "2a", 0, 0, 0], ["Br", "8h", 0.2531, 0.2531, 0], ["Cl", "4e", 0, 0, 0.2387]], "relaxed_in": "r²SCAN+rVV10", "starting_structure": "a calculated one from the Open Quantum Materials Database"}, "ground_state": {"method": "r²SCAN+rVV10", "program": "dft", "energy_above_hull_meV_per_atom": 4, "magnetic_order": "none"}, "notes_on_the_results": {"notes": ["Without the coupling, neither edge is a threefold level that lies clear of the other bands, so no split-off energy is given.", "The remaining notes are on the crystal's structure and ground state.", "The crystal's relaxation began in space group I4/m with 9 atoms in the primitive cell, and ended within 0.03 Å of the higher symmetry of space group I4/mmm."]}, "run_times": {"this_property": ["r²SCAN single point, 2 runs (9 atoms): 7 s (3×3×3 k-mesh) and 12 s (5×5×5 k-mesh) on 4 vCPUs (Intel Xeon).", "r²SCAN single point with band energies, 2 runs (9 atoms, 3×3×3 k-mesh): 10 s (bands at 36 k-points) and 15 s (bands at 46 k-points) on 4 vCPUs (Intel Xeon).", "r²SCAN+SOC single point with band energies (9 atoms, 3×3×3 k-mesh, with a search for the band edges over many further k-points): 11 s on 16 vCPUs (Intel Xeon).", "Together these used 5.9 vCPU-minutes."]}}